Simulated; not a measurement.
{"series": "SiCl4* → SiCl3* + Cl* on CoSi₂(111)", "what_changes": "the layer that covers the face", "about": "These values are gathered from the members' own records, and the series may have further members that aren't given here. A pair of members is compared in the methods that have both. The methods disagree on it if two put it in opposite orders, each by more than any stated margin, and it's otherwise too close to tell if one is within that margin. Signs are counted likewise. A percentage is null where the mean size is within the margin. Agreement between methods doesn't show that they're right.", "quantities": [{"quantity": "the top above the free molecule, in eV", "methods_and_checks": ["Plane-wave PAW DFT. rev-vdW-DF2 made the structures and vibrations, from starts that learned potentials proposed, and r²SCAN+rVV10, optB88-vdW and RPBE are single points on those structures. optB88-vdW is close kin to rev-vdW-DF2, so their agreement shows little. RPBE has no dispersion, so it binds large fragments too weakly, to the slab and to each other. A star marks what is adsorbed. Energies are electronic, with no zero-point energy unless they say so. PET-MAD ran with D3 dispersion. A covered cell keeps its whole layer, and no barrier to getting through that is counted. Against 15 barriers of small molecules on Ru, Rh, Ir and NiAl, derived from measurements (three are those of functionals that match molecular beams, one of them RPBE), the mean absolute error was 0.41 eV (46% of the mean size) in rev-vdW-DF2, 0.50 (55%) in r²SCAN+rVV10, 0.35 (39%) in optB88-vdW and 0.16 (18%) in RPBE. On average rev-vdW-DF2 put the 7 from the gas 0.56 eV (77%) too low, the 5 splittings on the surface 0.29 eV (31%) too low and the 3 recombinations 0.28 eV (22%) too high. In rev-vdW-DF2, 29 differences between them of over 0.2 eV (0.87 on average) were 58% off, and 86% had the right sign. So rev-vdW-DF2 missed our pass mark (0.2 eV and 25%, with differences under 50% off and 85% right in sign). RPBE met it. Trends between faces are barely tested. No measured case had a halogen, a precursor or a large ligand, or was on Mo or a silicide. That check is of clean faces. Among spectators only two values were checked, water's binding among O on Ru and CO's barrier to burning among O on Rh (with 0.44 of a layer, against the measured 0.5), and the mean absolute error was 0.18 eV (20% of the mean size) in rev-vdW-DF2, 0.33 (37%) in r²SCAN+rVV10, 0.18 (21%) in optB88-vdW and 0.27 (30%) in RPBE. These are too few for a pass."], "members": [{"member": "none", "rev-vdW-DF2": 0.66, "r²SCAN+rVV10": 0.64, "optB88-vdW": 0.63, "RPBE": 1.62}, {"member": "iPr-dad*, 1 in the cell, or 0.7 a nm² (iPr-dad is 1,4-diisopropyl-1,4-diazabutadiene, C8H16N2)", "rev-vdW-DF2": 0.41, "r²SCAN+rVV10": 0.59, "optB88-vdW": 0.25, "RPBE": 1.65}, {"member": "iPr-amd*, 2 in the cell, or 1.3 a nm² (iPr-amd is N,N'-diisopropylacetamidinate, C8H17N2)", "note": "The saddle's mode hardly changes the reacting Cl–Si distance, so it's mainly another motion, such as a turn, a slide or an approach to the slab.", "rev-vdW-DF2": 0.52, "r²SCAN+rVV10": 0.53, "optB88-vdW": 0.35, "RPBE": 2.46}, {"member": "PF3*, 2 in the cell, or 1.8 a nm²", "rev-vdW-DF2": 0.78, "r²SCAN+rVV10": 0.86, "optB88-vdW": 0.68, "RPBE": 1.87}, {"member": "CO*, 4 in the cell, or 3.6 a nm²", "rev-vdW-DF2": 0.78, "r²SCAN+rVV10": 0.93, "optB88-vdW": 0.65, "RPBE": 2.03}, {"member": "Co*, 6 in the cell, or 5.4 a nm²", "note": "The saddle's mode hardly changes the reacting Si–Cl distance, so it's mainly another motion, such as a turn, a slide or an approach to the slab. Its own record lists doubts.", "rev-vdW-DF2": -0.78, "r²SCAN+rVV10": -0.74, "optB88-vdW": -0.79, "RPBE": 0.43}, {"member": "Cl*, 10 in the cell, or 9.0 a nm²", "note": "The saddle's mode hardly changes the reacting Si–Cl distance, so it's mainly another motion, such as a turn, a slide or an approach to the slab. Its own record lists doubts. ", "rev-vdW-DF2": 2.91, "r²SCAN+rVV10": 3.67, "optB88-vdW": 2.45, "RPBE": 4.49}, {"member": "Si*, 18 in the cell, or 16.1 a nm²", "rev-vdW-DF2": 0.37, "r²SCAN+rVV10": 0.53, "optB88-vdW": 0.28, "RPBE": 1.43}], "agreement": {"margin": 0.05, "all methods but RPBE": {"on_each_member's_sign": {"agree": 8, "disagree": 0}, "on_each_pair's_order": {"agree": 21, "disagree": 1, "too_close_to_tell": 6}}, "all methods": {"on_each_member's_sign": {"agree": 7, "disagree": 1}, "on_each_pair's_order": {"agree": 18, "disagree": 4, "too_close_to_tell": 6}}, "r²SCAN+rVV10 against rev-vdW-DF2": {"on_each_member's_sign": {"agree": 8, "disagree": 0}, "on_each_pair's_order": {"agree": 23, "disagree": 1, "too_close_to_tell": 4}, "mean_difference": 0.17, "mean_absolute_difference_as_percent_of_the_mean_size": 19.4, "mean_absolute_difference_in_changes_between_members_as_percent_of_their_mean_size": 23.1}, "optB88-vdW against rev-vdW-DF2": {"on_each_member's_sign": {"agree": 8, "disagree": 0}, "on_each_pair's_order": {"agree": 24, "disagree": 0, "too_close_to_tell": 4}, "mean_difference": -0.144, "mean_absolute_difference_as_percent_of_the_mean_size": 16.0, "mean_absolute_difference_in_changes_between_members_as_percent_of_their_mean_size": 14.0}, "RPBE against rev-vdW-DF2": {"on_each_member's_sign": {"agree": 7, "disagree": 1}, "on_each_pair's_order": {"agree": 22, "disagree": 3, "too_close_to_tell": 3}, "mean_difference": 1.29, "mean_absolute_difference_as_percent_of_the_mean_size": 143.3, "mean_absolute_difference_in_changes_between_members_as_percent_of_their_mean_size": 34.2}}}]}